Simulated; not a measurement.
{"formula": "CoCr2TiO6", "space_group": "R3", "property": "band gap and magnetic moments under pressure", "method": {"name": "r²SCAN+U (U = 2.3 eV on Co, 1 eV on Cr and 1.4 eV on Ti), from cells of slightly less and more volume with the shape and atoms relaxed, at 0 K", "program": "dft", "known_error": "In our tests of r²SCAN on nine mostly stiff crystals without moments, the gap's dE/d ln V was on average 1.0 eV from the measured one and its dE/dP 7 meV per GPa, though a soft crystal's error per GPa can be many times that, and those tests say nothing of a magnet's slopes."}, "notes": ["The remaining notes are on the crystal's structure and ground state.", "In our tests on oxides, the gap in r²SCAN with a U missed measured ones by 0.5 eV on average, and was about as often too wide as too narrow.", "r²SCAN+U can choose the wrong magnetic order, or give one to a crystal that really has none."], "caution": "Some of these results are doubtful; see the notes after them.", "values": {"gap_slope_with_pressure_meV_per_GPa": null, "gap_slope_with_log_volume_eV": null, "least_direct_gap_slope_with_log_volume_eV": 0.71, "log_moment_slope_with_log_volume": 0.24, "hydrostatic_bulk_modulus_GPa": 215}, "structure": {"cell": {"a": 5.038, "c": 13.668}, "sites": [["Co", "3a", 0, 0, 0], ["Cr", "3a", 0, 0, 0.2089], ["Cr", "3a", 0, 0, 0.7076], ["Ti", "3a", 0, 0, 0.5054], ["O", "9b", -0.0003, 0.3148, 0.1155], ["O", "9b", 0.0472, 0.6844, 0.2772]], "relaxed_in": "r²SCAN+U (U = 2.3 eV on Co, 1 eV on Cr and 1.4 eV on Ti)", "starting_structure": "a calculated one from the Alexandria database"}, "ground_state": {"method": "r²SCAN+U", "program": "dft", "energy_above_hull_meV_per_atom": 56, "band_gap_eV": 2.53, "magnetic_order": "ferrimagnetic"}, "notes_on_the_results": {"notes": ["With 2% less and more volume (steps of 0.02 in ln V), and the shape and atoms relaxed, in the same magnetic order, the pressure changes by +4.49 and −4.11 GPa, which is a bulk modulus of 215 GPa. Each 1% of volume changes a by 0.30% and c by 0.41%.", "The r²SCAN+U gap changes by −29 meV when squeezed and by +13 meV when stretched. Those make no single slope, as the bottom of the conduction bands moves to another k-point when squeezed. The squeezed side alone gives a dE/d ln V of 1.45 eV and the stretched side 0.67, and neither counts as a result.", "The least direct gap changes by −16 meV when squeezed and by +13 meV when stretched, so its dE/d ln V is 0.71 eV and its dE/dP is −3.3 meV per GPa.", "The integral of the spin density's size, which is 0.90 μB per atom, changes by −0.47% when squeezed and by +0.48% when stretched, so d ln m/d ln V is 0.24. The net moment doesn't change.", "A slope of under 1 eV in the volume is within the method's error, so even its sign is unsure."]}, "run_times": {"this_property": ["r²SCAN+U relaxation in a fixed cell, 5 runs (10 atoms, 432 k-points, spin-polarised): from 14 s (1 step) to 27 s (2 steps) on 16 vCPUs, summing to 1.7 min.", "r²SCAN+U single point with band energies, 3 runs (10 atoms, 432 k-points, bands at 46 k-points, spin-polarised): 10 to 17 s each on 16 vCPUs (AMD EPYC), summing to 39 s.", "Together these used 38 vCPU-minutes."]}}